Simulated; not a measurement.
{"formula": "Sr3MgGe2O8", "space_group": "P-3m1", "property": "band gap under pressure", "method": {"name": "r²SCAN, from cells of slightly less and more volume with the shape and atoms relaxed, at 0 K", "program": "dft", "known_error": "In our tests of r²SCAN on nine mostly stiff crystals without moments, the gap's dE/d ln V was on average 1.0 eV from the measured one and its dE/dP 7 meV per GPa, though a soft crystal's error per GPa can be many times that."}, "notes": ["The remaining notes are on the crystal's structure and ground state.", "The gap in r²SCAN is typically 20 to 30% too narrow, by our tests."], "caution": "The crystal's structure or ground state is in some doubt; see the notes after the results.", "structure": {"cell": {"a": 5.572, "c": 7.047}, "sites": [["Sr", "1a", 0, 0, 0], ["Sr", "2d", "1/3", "2/3", 0.354], ["Mg", "1b", 0, 0, 0.5], ["Ge", "2d", "1/3", "2/3", 0.7865], ["O", "2d", "1/3", "2/3", 0.0288], ["O", "6i", 0.1674, 0.8326, 0.6825]], "relaxed_in": "r²SCAN", "starting_structure": "a calculated one from the Alexandria database"}, "values": {"gap_slope_with_pressure_meV_per_GPa": 45.8, "gap_slope_with_log_volume_eV": -4.6, "least_direct_gap_slope_with_log_volume_eV": -4.6, "hydrostatic_bulk_modulus_GPa": 101}, "ground_state": {"method": "r²SCAN", "program": "dft", "energy_above_hull_meV_per_atom": 19, "band_gap_eV": 4.65, "magnetic_order": "none"}, "notes_on_the_results": {"notes": ["With 2% less and more volume (steps of 0.02 in ln V), and the shape and atoms relaxed, the pressure changes by +2.10 and −1.92 GPa, which is a bulk modulus of 101 GPa. Each 1% of volume changes a by 0.37% and c by 0.25%.", "The r²SCAN gap changes by +91 meV when squeezed and by −93 meV when stretched, so dE/d ln V is −4.60 eV and dE/dP is 45.8 meV per GPa.", "The gap stays direct, so the least direct gap has nearly the same slope.", "The remaining notes are on the crystal's structure and ground state.", "Another structure of this formula, one built by analogy with a form of Sr₃MgSi₂O₈, in space group C2/c, lies 19 meV per atom below the crystal."]}, "run_times": {"this_property": ["r²SCAN relaxation in a fixed cell, 5 runs (14 atoms, 288 k-points): from 8 s (2 steps) to 15 s (6 steps) on 16 vCPUs (AMD EPYC), summing to 53 s.", "r²SCAN single point with band energies, 3 runs (14 atoms, 4×4×4 k-mesh): from 8 s (bands at 29 k-points) to 12 s (bands at 35 k-points) on 4 vCPUs (Intel Xeon), summing to 31 s.", "Together these used 16 vCPU-minutes."]}}